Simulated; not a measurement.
{"property": "capture of carriers at a defect's level", "host": "wurtzite AlN", "formula": "AlN", "space_group": "P6_3mc", "defect": "C on a site of N next to Ca on a site of Al", "symbol": "C_N–Ca_Al", "level": "(+1/0)", "series": ["Capture at the levels of C_N–Ca_Al in wurtzite AlN", "Capture at the (+1/0) level of C_N in wurtzite AlN, alone and with a neighbouring defect", "Capture at the (+1/0) level of Ca_Al in wurtzite AlN, alone and with a neighbouring defect"], "method": "Every value is calculated by DFT, and not measured, in our plane-wave PAW DFT code. Each is under its method's name: the screened hybrid HSE06; DD-r²SCAN, which is r²SCAN with a share of 1/ε∞ = 0.236 of unscreened exact exchange; the middle-range hybrid HISS; or plain r²SCAN, whose gap is too narrow. The cell has 160 sites, on r²SCAN's lattice, with one mean-value k-point and smooth cutoffs centred on 480 eV (HSE06 and HISS) and 510 eV (DD-r²SCAN and r²SCAN). Each charge's start came from a search of many sites, shapes and spins in r²SCAN and HSE06, on an earlier build. HSE06 relaxed those starts. To find two states that a downhill path joins, one charge's structure is then given the other charge and relaxed. Each method relaxed both states at those spins, and followed each along the line through the minima, with closed shells kept unpolarised. Lower electronic states were searched for at both minima's structures, and not at the other points. The points take a looser SCF tolerance than the default, which moved a test's energy by under 0.2 meV. Where the carrier leaves its orbital on the defect, the difference of the two curves is extended as a straight line. Levels have Kumagai and Oba's correction (Phys. Rev. B 89, 195205), and count from that method's own band edges. The ions beyond the cell are added, as a second vibration that a point charge displaces, to the relaxation energies, Huang–Rhys factors, light, barriers and cross-sections. Cross-sections follow Alkauskas, Yan and Van de Walle (Phys. Rev. B 90, 075202), on each method's anharmonic curves. All take HSE06's electron–phonon coupling with the bands within 26 meV of the edge, uncorrected for the cell's charge, and a point charge's Sommerfeld factor at HSE06's harmonic mean mass. That analysis is by our own code. There is no spin–orbit coupling, dispersion term, vibrational entropy or narrowing of the gap by vibrations.", "lab_check": {"result": "This kind missed most of the marks that were set before it was compared with measurements. Only its levels passed. The figures are HSE06's, mostly for Si, Ge and GaN, and no gate oxide or silicon nitride was checked.", "levels": "Passed in HSE06 and DD-r²SCAN, and missed in the other two. 55 of 57 were found, and missed by 0.13 eV on average (10% of the gap), and by up to 0.67. DD-r²SCAN's missed by 0.13, HISS's by 0.18 and r²SCAN's by 0.28. Differences within a host missed by 0.14 eV, which is 90% of their mean size, though those over 0.2 eV had the right sign in 93% of pairs. The only three in oxides (Ga₂O₃ and ZnO) were all about 0.4 eV too shallow (34 to 71% of their depth). HSE06's gaps of GaN and AlN are 8% too narrow, and the other hybrids' 5 to 16% too wide. Oxides' gaps may be further off.", "relaxation_energies": "Missed. 20 were too large by 0.17 eV on average (53% of the measured mean), as an offset and not a factor, and the other hybrids' were larger still. In GaN about 0.07 eV of that comes from how the measured ones are defined. Changes within a host were good to 28%, and those over 0.1 eV had the right sign in 96% of pairs. Ten phonon energies were 37% too low, largely as they leave out the ions beyond the cell.", "light": "Missed. All 16 energies were too low, by 0.45 eV on average (17%; DD-r²SCAN's missed by 12% and HISS's by 11%) and by up to 1.3 in ZnO, though changes over 0.2 eV within a host all had the right sign. Ten widths in GaN were within 11% on average, but their order was unreliable.", "cross_sections": "Missed badly. 30 of 44 got a value. The 16 that release under three times their relaxation energy were off by a median factor of 10, and by up to 10⁵. The other 14 were off by a median factor of about 6,000, and by up to 10¹⁰ or more, nearly all too low, as were all 7 at attractive centres.", "barriers": "Missed. The cross-sections' own had a value for only 11, which missed by 0.02 eV on average, or as much as their size. Of the 16 classical barriers on the curves, 8 were under 0.1 eV, and the rest were 0.12 to 2.3 eV. So a high barrier or a small cross-section here doesn't show that the real capture is slow."}, "known_error": "A random sample, of 69 levels of 25 defects, was repeated in HSE06 in a cell about twice as large, at one k-point. In gaps over 2 eV the levels moved by 0.3% of the gap on average, the relaxation energies by 1.5% of their mean and the barriers by 5% of theirs. In narrower gaps those were 1.3%, 7% and 27%, the last mostly in a few cases. Cross-sections typically moved under twofold, but at worst by over 10⁵ (in Ge). By the later, fuller set of those repeats, about one in nine distances between the minima, and one in seven Huang–Rhys factors, moved by 10% or more. Searching 26 crossings in all coordinates changed their barriers by about 20% of their mean, and lowered 5 by over 0.1 eV. In a small cell, VASP's HSE06 repeated 172 sums of the two relaxation energies to 0.3% of their mean in the wider gaps, and to 0.5% in the narrower. In one more it ended in another electronic state, and was 55% higher. A barrier that rests on an extended curve is rough. Searching 61 defects again, with three times the random moves, found a lower state at 7 of their 183 stable charges (4%).", "definitions": "Q is the mass-weighted distance along the straight line from the higher charge's minimum (x = 0) to the lower's (x = 1). A charge's relaxation energy is its energy at the other's structure above its own minimum. Its phonon energy is from the cell's curvature along Q about that minimum, and its Huang–Rhys factor counts the phonons in its relaxation. A barrier on the curves is the least classical energy at which the two states meet, with the carrier at its band's edge. Tunnelling or a crossing off the line can make a real activation energy far lower, and a repulsive centre's field adds to it. Marcus's is (released − λ)²/4λ, for the mean relaxation energy λ, where the two are within twofold. A capture is inverted if it releases more than the final charge's relaxation energy. Light's energies are vertical ones, between the level and that band's edge. They're given where they lie in the gap and both charges keep the carrier on the defect, and don't show that it glows. A width is at half height, for a Gaussian. It takes one vibration along the line for all those in the cell, and so is narrower than they would give wherever soft and stiff ones both take part. A cross-section is for direct capture by many phonons alone, into one final structure, and is the coefficient over √(3kT/m), with the density-of-states mass. It leaves out capture through excited or hydrogen-like states, other vibrations, Auger capture and light, so a real one can be far larger. The carrier is taken to be in its band, though many oxides trap holes by themselves. A host's atom between the sites, with an empty site beside it, has sometimes just swung aside by about 1 Å, with its bonds whole. A small v is a vacancy.", "notes_with_values_in_HSE06_unless_they_name_another_method": ["Some of these results are doubtful; see the notes after them."], "band_gap_eV": {"HSE06": 5.59, "DD-r²SCAN": 6.65, "HISS": 6.62, "r²SCAN": 4.91}, "level_above_valence_band_eV": {"HSE06": 0.5, "DD-r²SCAN": 1.13, "HISS": 0.97, "r²SCAN": 0.11}, "distance_between_the_minima_u½Å": {"HSE06": 1.6, "DD-r²SCAN": 1.75, "HISS": 1.68, "r²SCAN": 1.5}, "longest_move_of_an_atom_Å": {"HSE06": 0.16, "DD-r²SCAN": 0.16, "HISS": 0.16, "r²SCAN": 0.15}, "part_of_each_relaxation_energy_from_ions_beyond_the_cell_eV": 0.2, "states": [{"charge": 1, "net_spin_μB": 1, "structure_in_HSE06": "One C lies 0.43 Å from a 4-fold site of N, with 3 Al at 1.97 to 1.98 Å and 1 Ca at 2.30 Å. One Ca lies on a 4-fold site of Al, with 3 N at 2.17 to 2.23 Å and 1 C at 2.30 Å. Those two atoms are 2.30 Å apart.", "relaxation_energy_eV": {"HSE06": 0.65, "DD-r²SCAN": 0.85, "HISS": 0.91, "r²SCAN": 0.4}, "phonon_energy_meV": {"HSE06": 42, "DD-r²SCAN": 43, "HISS": 46, "r²SCAN": 33}, "Huang_Rhys_factor": {"HSE06": 12.0, "DD-r²SCAN": 17.0, "HISS": 17.0, "r²SCAN": 7.7}}, {"charge": 0, "net_spin_μB": 0, "structure_in_HSE06": "One C lies 0.47 Å from a 4-fold site of N, with 3 Al at 1.97 Å and 1 Ca at 2.26 Å. One Ca lies on a 4-fold site of Al, with 3 N at 2.18 to 2.19 Å and 1 C at 2.26 Å. Those two atoms are 2.26 Å apart.", "relaxation_energy_eV": {"HSE06": 0.8, "DD-r²SCAN": 0.92, "HISS": 0.96, "r²SCAN": 0.61}, "phonon_energy_meV": {"HSE06": 46, "DD-r²SCAN": 46, "HISS": 49, "r²SCAN": 41}, "Huang_Rhys_factor": {"HSE06": 15.0, "DD-r²SCAN": 17.0, "HISS": 17.0, "r²SCAN": 12.0}}], "electron_capture": {"reaction": "C_N–Ca_Al(+1) + e⁻ → C_N–Ca_Al(0)", "centre": "attractive", "energy_released_eV": {"HSE06": 5.1, "DD-r²SCAN": 5.52, "HISS": 5.65, "r²SCAN": 4.8}, "barrier_rests_on_an_extended_curve_in": "DD-r²SCAN, HISS and r²SCAN", "barrier_on_the_curves_eV": {"HSE06": "over 2.5", "DD-r²SCAN": "over 2.5", "HISS": "over 2.5", "r²SCAN": "over 2.5"}, "Marcus's_barrier_eV": {"HSE06": "over 2.5", "DD-r²SCAN": "over 2.5", "HISS": "over 2.5", "r²SCAN": "over 2.5"}, "emitted_light_eV": {"HSE06": 4.3, "DD-r²SCAN": 4.6, "HISS": 4.69, "r²SCAN": 4.19}, "its_width_at_0_K_eV": {"HSE06": 0.51, "DD-r²SCAN": 0.54, "HISS": 0.56, "r²SCAN": 0.47}, "absorbed_light_that_frees_the_carrier_eV": {"DD-r²SCAN": 6.37, "HISS": 6.56}, "doubts_on_the_cross_section": "In HSE06 the capture releases over three times its relaxation energy, where one vibration gives far too little, and other routes usually take over. An attractive centre often captures much faster through its hydrogen-like states.", "direct_multiphonon_cross_section_at_300_K_cm²": {"HSE06": "under 1e-24", "DD-r²SCAN": "under 1e-24", "HISS": "under 1e-24", "r²SCAN": "under 1e-24"}, "in_HSE06": {"coupling_eV_per_u½Å": 0.0021, "coupling_taken_at": "C_N–Ca_Al(+1)", "Sommerfeld_factor_at_300_K": 11.0}}, "hole_capture": {"reaction": "C_N–Ca_Al(0) + h⁺ → C_N–Ca_Al(+1)", "centre": "neutral", "energy_released_eV": {"HSE06": 0.5, "DD-r²SCAN": 1.13, "HISS": 0.97, "r²SCAN": 0.11}, "barrier_rests_on_an_extended_curve_in": "HSE06, DD-r²SCAN and HISS", "barrier_on_the_curves_eV": {"HSE06": 0.02, "DD-r²SCAN": 0.03, "HISS": 0.0, "r²SCAN": 0.07}, "Marcus's_barrier_eV": {"HSE06": 0.02, "DD-r²SCAN": 0.02, "HISS": 0.0, "r²SCAN": 0.08}, "emitted_light_eV": {"DD-r²SCAN": 0.28, "HISS": 0.06}, "absorbed_light_that_frees_the_carrier_eV": {"HSE06": 1.3, "DD-r²SCAN": 2.05, "HISS": 1.93, "r²SCAN": 0.72}, "direct_multiphonon_cross_section_at_300_K_cm²": {"HSE06": 3e-16, "DD-r²SCAN": 3.1e-16, "HISS": 4.8e-16, "r²SCAN": 7.1e-17}, "its_range_among_the_hybrids_in_decades": 0.2, "in_HSE06": {"coupling_eV_per_u½Å": 0.0079, "coupling_taken_at": "C_N–Ca_Al(+1)", "Sommerfeld_factor_at_300_K": 1.0, "coefficient_at_300_K_cm³_per_s": 2.8e-09, "cross_section_cm²": {"150 K": 4.6e-16, "450 K": 2.3e-16}, "its_activation_energy_near_300_K_eV": -0.02}}, "agreement_between_methods": {"the_level_lies": {"in the gap's lower half": "HSE06, DD-r²SCAN, HISS and r²SCAN"}, "the_lower_barrier_on_the_curves_is": {"the hole's": "HSE06, DD-r²SCAN, HISS and r²SCAN"}, "the_electron's_capture_is": {"inverted": "HSE06, DD-r²SCAN, HISS and r²SCAN"}, "the_hole's_capture_is": {"not inverted": "HSE06 and r²SCAN", "inverted": "DD-r²SCAN and HISS"}, "range_of_λ_among_the_hybrids_as_percent_of_its_mean": 25}, "atoms_in_HSE06": {"orbital_that_takes_the_carrier": "By Löwdin's projections at x = 0.5 and one k-point, which can make like atoms differ, it has 61% on N3 (mostly p), 6% on N5 (mostly p) and 5% on N6 (mostly p), and 4% on the half of the atoms that is furthest from the defect.", "bonds_and_near_distances_that_change_most_Å_from_+1_to_0": ["N4–Ca1 3.026 → 3.132", "Al6–N3 1.938 → 1.847", "Al5–N3 1.908 → 1.830", "Al4–N3 1.904 → 1.829", "N3–Ca1 2.229 → 2.185", "C1–Ca1 2.305 → 2.262"], "columns": "atom | place at x = 0, in Å from the defect's middle | move to x = 1, in Å | moments at x = 0 and 1, in μB | Bader charges likewise", "nearest_atoms": ["C1 | -0.04 -0.02 1.15 | 0.00 0.00 0.04 | 0.00 0.00 | -1.85 -1.87", "Ca1 | 0.04 0.02 -1.15 | -0.08 -0.05 0.08 | 0.07 0.00 | 1.44 1.42", "Al1 | 1.65 0.97 1.40 | 0.01 -0.01 -0.03 | 0.00 0.00 | 2.46 2.46", "Al2 | -0.06 -1.99 1.36 | 0.01 0.00 0.01 | 0.00 0.00 | 2.46 2.46", "Al3 | -1.75 0.96 1.36 | 0.01 0.01 0.01 | 0.00 0.00 | 2.46 2.46", "N1 | -1.79 0.99 -1.81 | -0.02 0.01 -0.02 | 0.01 0.00 | -2.37 -2.38", "N2 | -0.04 -2.04 -1.81 | 0.00 -0.03 -0.02 | 0.01 0.00 | -2.37 -2.38", "N3 | 1.86 1.08 -1.89 | -0.13 -0.07 0.06 | 0.64 0.00 | -1.80 -2.38", "N4 | -0.04 -0.02 -4.18 | -0.01 0.00 -0.03 | 0.01 0.00 | -2.47 -2.48", "Al4 | 3.19 -0.06 -1.16 | -0.07 0.06 -0.04 | 0.02 0.00 | 2.48 2.48", "Al5 | 1.55 2.81 -1.16 | 0.01 -0.10 -0.04 | 0.02 0.00 | 2.48 2.48", "Al6 | 1.56 0.91 -3.80 | -0.01 -0.01 0.14 | 0.02 0.00 | 2.48 2.48", "N5 | 4.65 0.89 -1.78 | 0.01 -0.01 0.01 | 0.06 0.00 | -2.44 -2.48", "N6 | 3.10 3.61 -1.78 | 0.00 0.01 0.01 | 0.05 0.00 | -2.45 -2.48"]}, "curves_in_HSE06": {"columns": "x | Q in u½Å | the cell's energy in eV above its own minimum, of C_N–Ca_Al(+1) | of C_N–Ca_Al(0). Brackets mark a point that the curve leaves out, as one charge's electrons are changing their state there or before it, and a dash one that wasn't obtained.", "points": ["-2.22 | -3.54 | 2.584 | 4.946", "-1.61 | -2.57 | 1.390 | 3.429", "-1.04 | -1.67 | 0.596 | 2.231", "-0.51 | -0.81 | 0.143 | 1.292", "0.00 | 0.00 | 0.000 | 0.600", "0.25 | 0.40 | 0.034 | 0.345", "0.50 | 0.80 | 0.133 | 0.156", "0.75 | 1.20 | 0.286 | 0.040", "1.00 | 1.60 | (0.448) | 0.000", "1.47 | 2.35 | (0.651) | 0.146", "1.95 | 3.12 | – | 0.606", "2.44 | 3.90 | – | 1.404", "2.95 | 4.72 | – | 2.603"]}, "host_crystal": {"primitive_cell_Å": ["3.1071 0.0000 0.0000", "-1.5536 2.6908 0.0000", "0.0000 0.0000 4.9789"], "supercell_matrix": [[-4, 0, 0], [1, -2, 2], [2, 5, 0]], "nearest_image_Å": 12.4, "means_over_directions_in_r²SCAN": {"optical_permittivity": 4.24, "static_permittivity": 8.23, "mean_longitudinal_optical_phonon_meV": 113}, "masses_of_one_band_and_valley_in_HSE06": {"electron": {"density_of_states": 0.3, "harmonic_mean": 0.3}, "hole": {"density_of_states": 1.6, "harmonic_mean": 0.64}}}, "notes_on_the_results": {"notes_with_values_in_HSE06_unless_they_name_another_method": ["C_N–Ca_Al(+1) is never the lowest charge (a negative U), by at least 0.48 eV: +4 and 0 are equal at 0.97 eV from the valence band's edge.", "At its own structure C_N–Ca_Al(0) has a lower electronic state than the one whose values are given: by 0.07 eV in DD-r²SCAN (net spin 0 μB) and 0.03 eV in HISS (net spin 0 μB).", "At the other charge's structure C_N–Ca_Al(0) has a lower electronic state than the one whose values are given: by 0.13 eV in DD-r²SCAN (net spin 0 μB) and 0.07 eV in HISS (net spin 0 μB).", "In HSE06 the carrier changes its orbital on the defect between the minima. The curves keep to one orbital, so barriers beyond that change are less sure.", "In DD-r²SCAN a second electron changes its orbital between the two states, so a real capture probably passes through an excited state."]}, "run_times": ["HSE06 relaxation and search for lower electronic states in our DFT code, 3 runs (160 atoms): 35 to 44 s each on one H100.", "HSE06 in our DFT code: both charges' relaxations, the points of both curves, and the searches for lower electronic states (160 atoms): 215 s on one H100.", "HSE06 relaxation of the perfect supercell, and band edges in the primitive cell, in our DFT code (160 atoms): 16 s on one H200.", "HSE06 electron–phonon couplings with the band edges in our DFT code (160 atoms): 101 s on one H100.", "DD-r²SCAN in our DFT code: both charges' relaxations, the points of both curves, and the searches for lower electronic states (160 atoms): 650 s on one H100.", "DD-r²SCAN relaxation of the perfect supercell, and band edges in the primitive cell, in our DFT code (160 atoms): 17 s on one H200.", "HISS in our DFT code: both charges' relaxations, the points of both curves, and the searches for lower electronic states (160 atoms): 606 s on one H100.", "HISS relaxation of the perfect supercell, and band edges in the primitive cell, in our DFT code (160 atoms): 34 s on one H200.", "r²SCAN in our DFT code: both charges' relaxations, the points of both curves, and the searches for lower electronic states (160 atoms): 1,088 s on 32 vCPUs (AMD EPYC 9755).", "r²SCAN relaxation of the perfect supercell, and band edges in the primitive cell, in our DFT code (160 atoms): 12 s on one H200."]}